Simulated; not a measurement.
{"formula": "Sc2MnSi2", "space_group": "C2/m", "property": "Bader charges", "method": {"name": "r²SCAN, with Bader's analysis of the density", "program": "our DFT code", "known_error": "In our tests on over 100 crystals, our DFT code's and VASP's mean charges of an element differed by 0.01 e in the median, and by about 0.3 e at most, in perchlorates, where our DFT code's match a calculation with all the electrons."}, "notes": ["Sites are numbered by element in the order of the structure's list, and are given only where an element's atoms differ by 0.05 e or more.", "A Bader charge is not an oxidation state: in a salt it's usually smaller, and in an alloy it also counts how the atoms share the space.", "Our own script averages the atoms' charges, and gives any maximum of the density on a bond between two like atoms of a non-metal or metalloid to those atoms.", "Electrons between the atoms, as in an electride, count as an atom's unless the density has a maximum there.", "The remaining notes are on the crystal's structure and ground state.", "r²SCAN can give a metal moments that are too large, or that the real one lacks, and can choose the wrong order."], "values": {"mean_charges_e": {"Sc": 1.51, "Mn": -0.09, "Si": -1.46}, "charges_of_unlike_sites_e": {"Si1": -1.27, "Si2": -1.66}, "mean_basin_volumes_Å3": {"Sc": 11.8, "Mn": 15.6, "Si": 23.4}}, "structure": {"cell": {"a": 10.208, "b": 4.003, "c": 9.495, "beta": 117.76}, "sites": [["Sc", "4i", 0.0066, 0, 0.1777], ["Sc", "4i", 0.1844, 0, 0.6073], ["Mn", "4i", 0.2758, 0, 0.1326], ["Si", "4i", 0.366, 0, 0.9342], ["Si", "4i", 0.4832, 0, 0.6167]], "relaxed_in": "r²SCAN", "starting_structure": "a calculated one from the Alexandria database"}, "ground_state": {"method": "r²SCAN", "program": "our DFT code", "energy_above_hull_meV_per_atom": 1, "magnetic_order": "antiferromagnetic"}, "run_times": {"this_property": ["Our DFT code, r²SCAN single point with Bader charges (10 atoms, 540 k-points, spin-polarised): 61 s on 16 vCPUs (AMD EPYC)."]}}